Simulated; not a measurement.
{"formula": "La2Zn17", "space_group": "R-3m", "property": "Bader charges", "method": {"name": "r²SCAN, with Bader's analysis of the density", "program": "our DFT code", "known_error": "In our tests on over 100 crystals, our DFT code's and VASP's mean charges of an element differed by 0.01 e in the median, and by about 0.3 e at most, in perchlorates, where our DFT code's match a calculation with all the electrons."}, "notes": ["Sites are numbered by element in the order of the structure's list, and are given only where an element's atoms differ by 0.05 e or more.", "A Bader charge is not an oxidation state: in a salt it's usually smaller, and in an alloy it also counts how the atoms share the space.", "Our own script averages the atoms' charges, and gives any maximum of the density on a bond between two like atoms of a non-metal or metalloid to those atoms.", "Electrons between the atoms, as in an electride, count as an atom's unless the density has a maximum there."], "structure": {"cell": {"a": 9.018, "c": 13.173}, "sites": [["La", "6c", 0, 0, 0.3369], ["Zn", "6c", 0, 0, 0.0978], ["Zn", "9d", 0.5, 0, 0.5], ["Zn", "18f", 0.2886, 0, 0], ["Zn", "18h", 0.1642, 0.8358, 0.4886]], "relaxed_in": "r²SCAN", "starting_structure": "a measured one from the Crystallography Open Database"}, "values": {"mean_charges_e": {"La": 1.39, "Zn": -0.16}, "charges_of_unlike_sites_e": {"Zn1": -0.11, "Zn2": -0.12, "Zn3": -0.17, "Zn4": -0.2}, "mean_basin_volumes_Å3": {"La": 22.2, "Zn": 15.6}}, "ground_state": {"method": "r²SCAN", "program": "our DFT code", "energy_above_hull_meV_per_atom": 0, "magnetic_order": "none"}, "run_times": {"this_property": ["Our DFT code, r²SCAN single point with Bader charges (19 atoms, 400 k-points): 21 s on 16 vCPUs (AMD EPYC)."]}}